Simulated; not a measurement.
{"formula": "PtIn6Si2O9", "space_group": "Fm-3m", "property": "Seebeck coefficient against doping and temperature", "of": {"carriers": "holes"}, "method": {"name": "Boltzmann equation at a constant relaxation time, on r²SCAN's bands with spin–orbit coupling", "program": "The DFT code and BoltzTraP2 26.3.1", "known_error": "In our only tests with gaps over 1 eV in r²SCAN, on three oxides and TiCoSb, whose gaps reach 2.2 eV, it fell short of all 14 measured coefficients, typically by a third."}, "notes": ["BoltzTraP2 interpolated the bands from 57 k-points that symmetry leaves distinct, and misses further points near the edges by about 1 meV.", "Each mass is that of one parabolic band with as many holes and the same conductivity or Seebeck coefficient.", "While one sign of carrier conducts, the coefficient depends on how the relaxation time changes with energy, and not on its length. The second set of values has scattering in proportion to the density of states, which in doped crystals missed measurements by more, nearly always falling short, and sometimes had the wrong sign.", "Doping only moves the Fermi level in the static crystal's bands, which is crude at 10²¹ per cm³. Phonon drag and polarons are left out, and whether the crystal can be so doped or so heated isn't calculated.", "The remaining notes are on the crystal's structure and ground state.", "The gap of an oxide of Zn, Cd, In or tetravalent Sn in r²SCAN is often half the real one."], "caution": "Some of these results are doubtful; see the notes after them.", "structure": {"cell": {"a": 9.959}, "sites": [["Pt", "4a", 0, 0, 0], ["In", "24e", 0.2607, 0, 0], ["Si", "8c", 0.25, 0.25, 0.25], ["O", "4b", 0.5, 0.5, 0.5], ["O", "32f", 0.3451, 0.3451, 0.3451]], "relaxed_in": "r²SCAN", "starting_structure": "a guess, made by putting other elements into another crystal's structure, and relaxing or resizing it with learned potentials"}, "values": {"net_doping_per_cm3": [1e+18, 1e+19, 1e+20, 1e+21], "seebeck_coefficient_microvolt_per_K": {"300 K": [738, 540, 343, 153], "600 K": [785, 586, 388, 186], "900 K": [812, 614, 415, 215]}, "seebeck_coefficient_with_scattering_by_density_of_states_microvolt_per_K": {"300 K": [670, 472, 278, 117], "600 K": [780, 582, 385, 197], "900 K": [828, 630, 432, 238]}, "conductivity_over_relaxation_time_1e18_per_ohm_m_s": {"300 K": [0.0079, 0.079, 0.77, 6.5], "600 K": [0.0048, 0.048, 0.47, 4.2], "900 K": [0.0037, 0.037, 0.36, 3.4]}, "fermi_level_below_the_valence_band_top_eV": {"300 K": [-0.16, -0.1, -0.04, 0.02], "600 K": [-0.39, -0.27, -0.15, -0.02], "900 K": [-0.62, -0.44, -0.26, -0.07]}, "conductivity_mass_in_electron_masses": {"300 K": [3.6, 3.6, 3.7, 4.4], "600 K": [5.9, 5.9, 6.0, 6.6], "900 K": [7.7, 7.7, 7.8, 8.4]}, "seebeck_mass_in_electron_masses": {"300 K": [6.7, 6.7, 6.7, 6.3], "600 K": [4.8, 4.8, 4.7, 4.3], "900 K": [3.9, 3.9, 3.9, 3.6]}, "highest_power_factor_over_relaxation_time_1e10_W_per_m_K2_s": {"300 K": 16, "600 K": 15, "900 K": 16}, "doping_at_that_power_factor_per_cm3": {"300 K": 7e+20, "600 K": 9e+20, "900 K": 1e+21}, "seebeck_coefficient_at_that_power_factor_microvolt_per_K": {"300 K": 188, "600 K": 200, "900 K": 215}, "gap_of_these_bands_eV": 2.16}, "ground_state": {"method": "r²SCAN", "program": "dft", "energy_above_hull_meV_per_atom": 0, "magnetic_order": "none"}, "notes_on_the_results": {"notes": ["The bands have a gap of 2.16 eV, against a gap of 2.21 eV without spin–orbit coupling.", "Within 0.3 eV of their top, the valence bands have maxima at L (4 valleys), at X (3 valleys, 0.01 eV lower), at X (3 valleys, 0.23 eV lower), at L (4 valleys, 0.23 eV lower) and further off at other points. Valleys with a barrier of under 15 meV between them count as one.", "The highest power factor is sought among the dopings of 10¹⁷ to 10²¹ per cm³ that give the coefficient the carriers' own sign, and leave the Fermi level within 0.5 eV of the gap. At 900 K it is still rising at one of those limits."]}, "run_times": {"this_property": ["r²SCAN+SOC single point with band energies, 3 runs (18 atoms, 4×4×4 k-mesh): from 13 s (bands at 16 k-points) to 23 s (bands at 57 k-points) on 16 vCPUs (AMD EPYC), summing to 49 s.", "BoltzTraP2, band interpolation and Boltzmann transport (18 atoms, 6 bands, 57 irreducible k-points): 4 s on 4 vCPUs (AMD EPYC).", "BoltzTraP2, band interpolation and search for valleys (18 atoms, 6 bands, 57 irreducible k-points): 3 s on 4 vCPUs (AMD EPYC).", "Together these used 14 vCPU-minutes."]}}